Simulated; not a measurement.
{"formula": "MnRu3", "space_group": "P6_3/mmc", "property": "magnetic ordering temperature, exchange couplings and magnons", "method": {"name": "r²SCAN linear response, with a classical Monte Carlo", "program": "The DFT code and UppASD 6.0.2"}, "notes": ["The spins are turned slightly, with all the electrons free to relax, and the energy is mapped on E = −Σ J e·e over pairs of unit vectors, so a positive J favours parallel spins.", "The Curie–Weiss temperature is much rougher than an ordering temperature, and can have the wrong sign where couplings compete.", "A coupling's neighbours are the number of such pairs that an atom of its first site has, on average.", "The remaining notes are on the crystal's structure and ground state.", "r²SCAN can give a metal moments that are too large, or that the real one lacks, and can choose the wrong order."], "caution": "Some of these results are doubtful; see the notes after them.", "structure": {"cell": {"a": 5.383, "c": 4.296}, "sites": [["Mn", "2c", "1/3", "2/3", 0.25], ["Ru", "6h", 0.8325, 0.665, 0.25]], "relaxed_in": "r²SCAN", "starting_structure": "a calculated one from the Materials Project"}, "values": {"curie_temperature_K": 1250, "mean_field_temperature_K": 1430, "curie_weiss_temperature_K": 1430, "model_keeps_the_order": true, "magnon_bandwidth_meV": 310, "mean_spins_by_hirshfeld_partitioning_μB": {"Mn": 3.17}, "chief_couplings": [{"pair": "Mn–Mn", "distance_Å": 3.78, "neighbours": 6, "J_meV": 26.3}, {"pair": "Mn–Mn", "distance_Å": 5.38, "neighbours": 6, "J_meV": 24.3}, {"pair": "Mn–Mn", "distance_Å": 6.58, "neighbours": 6, "J_meV": -2.0}, {"pair": "Mn–Mn", "distance_Å": 6.89, "neighbours": 12, "J_meV": 1.1}, {"pair": "Mn–Mn", "distance_Å": 7.15, "neighbours": 6, "J_meV": 6.0}, {"pair": "Mn–Mn", "distance_Å": 8.59, "neighbours": 2, "J_meV": 3.0}, {"pair": "Mn–Mn", "distance_Å": 8.95, "neighbours": 6, "J_meV": 1.8}]}, "ground_state": {"method": "r²SCAN", "program": "dft", "energy_above_hull_meV_per_atom": 35, "magnetic_order": "ferrimagnetic"}, "notes_on_the_results": {"notes": ["In this calculation it is a metal. The moment on Ru (0.67 μB) counts as induced, and not as a spin. Induced moments are by Hirshfeld's partitioning. The spins of Mn are given the atoms' own moments, by Hirshfeld's partitioning, since the DFT code's figure for the moment that turns with each is much smaller, or of the other sign. The magnons depend on that choice, and are rough.", "All of one atom's couplings add up to: Mn +369 meV. The model fades them out between 12 and 24 Å, and each sum is of the faded ones, though the chief couplings are given whole.", "In the model this order is stable against every small turn, so no spiral, canting or other order lies lower.", "The magnons are from linear spin-wave theory without anisotropy, and the stiffness D of ħω = Dq² is 3410 meV Å², the geometric mean of three principal values that run from 2900 to 4700. That is an exchange stiffness A of 29 pJ/m. The stiffness is for the crystal's own net moment, which is 0.37 times the sum of the model's spins. With the two so far apart, neither stiffness is given as a value. The higher magnons would be broadened by the electrons' spin flips.", "The response is on a k-mesh of 972 points, with a smearing of 0.1 eV.", "A metal's distant couplings converge slowly. In our test on 142 metals of up to 16 atoms, by the force theorem, a k-mesh 1.5 times as fine, with the couplings faded out by 36 Å, changed the mean-field temperature by a median 1%. It changed those stiffnesses and magnon speeds that we would give as values by a median 3%, and one in ten by over 14%, and it reversed the order's stability against small turns in 9 of the metals.", "The remaining notes are on the crystal's structure and ground state.", "The ground state leaves out spin–orbit coupling, which is strong on Ru, and can change or remove the moments, and with them the order and any gap."]}, "run_times": {"this_property": ["r²SCAN single point (8 atoms, 175 k-points, spin-polarised, light settings): 8 s on 4 vCPUs (AMD EPYC).", "r²SCAN single point with exchange couplings (8 atoms, 972 k-points, spin-polarised): 9.0 min on 4 vCPUs (Intel Xeon).", "UppASD, classical Heisenberg Monte Carlo temperature scan with the model's ground state and spin waves (2 spins and 1,078 couplings per cell, supercells of some thousands of spins): 4.3 min on 4 vCPUs (AMD EPYC).", "Together these used 54 vCPU-minutes."]}}